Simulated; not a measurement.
{"formula": "BiZn2VO6", "space_group": "P-1", "property": "point defect", "of": {"defect": "interstitial H"}, "method": {"name": "r²SCAN supercell at one k-point, searched from several starting structures in PBEsol, corrected for its size, and set against HSE06's band edges", "program": "VASP 6.6.1, with our DFT code for the band edges and the permittivity, and pydefect 0.10.1 for the correction"}, "notes": ["Charges from +1 to −3 were calculated, in a supercell of 80 atoms whose images lie 10.5 Å apart. There, at one mean-value k-point, away from Γ, VASP relaxed 17 defect structures with PBEsol, and then, with r²SCAN, the best at each charge that the defect held. A relaxation stops, often at its first step in the second functional, once it is predicted to gain under 4 meV more in the first or 8 meV in the second, and that gain is counted. One that runs out of steps may have up to 50 meV left. The size correction (after Kumagai and Oba) uses a static permittivity of 12.7 to 18.4 by axis."], "caution": "Some of these results are doubtful; see the notes after them.", "structure": {"cell": {"a": 5.725, "b": 6.863, "c": 6.897, "alpha": 80.32, "beta": 79.11, "gamma": 80.56}, "sites": [["Bi", "2i", 0.2157, 0.2963, 0.2147], ["Zn", "2i", 0.2762, 0.9082, 0.5885], ["Zn", "2i", 0.2792, 0.3876, 0.6719], ["V", "2i", 0.2284, 0.8052, 0.1148], ["O", "2i", 0.009, 0.3131, 0.8941], ["O", "2i", 0.135, 0.6605, 0.6209], ["O", "2i", 0.1393, 0.9848, 0.279], ["O", "2i", 0.3373, 0.9058, 0.8823], ["O", "2i", 0.3581, 0.1904, 0.494], ["O", "2i", 0.4448, 0.6222, 0.1944]], "relaxed_in": "r²SCAN", "starting_structure": "a calculated one from the Materials Project"}, "values": {"host_band_gap_eV": 4.05, "stable_charges": null, "transition_levels": [{"charges": "+1/0", "above_valence_band_eV": 3.09, "below_conduction_band_eV": 0.96, "kind": "electron localised at the defect"}, {"charges": "0/-1", "above_valence_band_eV": null, "below_conduction_band_eV": null}], "formation_energy_with_fermi_level_at_valence_band_top_eV": {"+1": -1.58, "0": 1.51, "-1": null}, "formation_energy_with_fermi_level_in_mid_gap_eV": 0.44, "growth_for_these_energies": {"favours_the_defect": "most", "chemical_potentials_from_elements_at_0_K_eV": {"H": -0.71}, "in_equilibrium_with": ["H₂ gas at 1000 K and 1 bar"]}, "unpaired_electrons": {"+1": 0, "0": 1, "-1": 0}, "capture_of_a_carrier": {"charge_before": 0, "captures": "hole", "zero_phonon_line_eV": 3.09, "relaxation_energy_eV": 0.78, "mean_phonon_energy_meV": 77, "huang_rhys_factor": 10.2, "classical_barrier_to_nonradiative_capture_eV": 1.7, "emission_peak_if_radiative_eV": 2.31, "emission_width_at_300_K_eV": 0.61}}, "ground_state": {"method": "r²SCAN", "program": "our DFT code", "energy_above_hull_meV_per_atom": 3, "magnetic_order": "none"}, "notes_on_the_results": {"notes": ["Aligned by the mean electrostatic potential, HSE06's valence-band top lies 0.59 eV below r²SCAN's, and its conduction-band bottom 0.47 eV above r²SCAN's, whose gap is 2.99 eV with the supercell's settings. These values leave out spin–orbit coupling, which narrows the ground state's gap by 0.03 eV. Unless it is said below, a deep level stays put while those edges move, so its depth changes by that edge's shift.", "At the level (+1/0) the electron is localised on a single V (one with 4 O neighbours). Its energy is taken from the orbital that it fills, in the distorted cell with that orbital empty, since r²SCAN would spread it out, and moves with the conduction-band bottom from r²SCAN to HSE06.", "At a charge of +1, it has 1 O at 1.01 Å. At a charge of −2, with one unpaired electron and 76% of the atoms' spin on two V, it has 2 V at 1.74 Å. At a charge of 0 the defect has the localised electron. 75% of its orbital is on one V. The V's 4 bonds to O, of 1.69 to 1.76 Å, lengthen by between 0.04 and 0.07 Å.", "At a charge of 0 the defect can capture a hole from the valence-band top, which frees 3.09 eV. The atoms then move, by 2.3 amu^½ Å in mass-weighted distance, and give 0.78 eV to phonons, so the emission peaks at 2.31 eV. Of that relaxation, 0.25 eV is the correction for the cell's size, mostly for the ions' polarisation beyond it. The motion and its forces are only those within the cell. By the forces that set off that motion, the phonons' mean energy is 77 meV, and so the Huang–Rhys factor is 10. That makes the band 0.58 eV wide at half its height in the cold, and 0.61 eV at 300 K. The two states' parabolas cross 1.7 eV up, which is the classical barrier to capture without light. Any error in HSE06's gap passes into these energies. Stiff modes rule the phonons' mean energy, so the Huang–Rhys factor is a lower bound. The hole is taken from its band's edge, though by this method it first traps itself in this crystal, by 0.45 eV, which would lower the zero-phonon line by as much. In our tests in GaN, this method's emission peaks were 0.15 to 0.9 eV too low.", "The closed shell at a charge of −1 came out unstable beside a stable open one, from whose structure it wasn't started. So a lower form or spin of it may have been missed, and its energy and levels aren't settled. A charge more negative than −1 would be unusual for this defect, and isn't counted. Its last electrons may be trapped on the host's atoms beside it. By this method an electron also traps itself in the perfect crystal, by 0.60 eV, so no more than the rest of its depth binds it to the defect. Whether a charge more negative than −1 is stable isn't known, since that turns on an energy that this method can't give.", "These numbers aren't settled, and are only for information. The charges that came out stable are +1, 0 and −2. With the Fermi level at the valence-band top, the formation energy came out at 5.32 eV at a charge of −1 and 8.79 eV at −2. Counted from the valence-band top, the runs put the level (0/−2) at 3.64 eV.", "H₂ is taken as no richer than at 1000 K and 1 bar, and all else is at 0 K. Steam and hydrogen's other gaseous compounds are counted only as solids at 0 K, so in a crystal that hydrogen reduces easily the true formation energy is higher. With the Fermi level less than 1.58 eV above the valence-band top its energy is below zero, so it would form until it had pushed the Fermi level back.", "Its structure at a charge of −1 isn't described here, and may differ by bonds that are broken or made. Only its likeliest places were calculated, so a lower one may have been missed. Only the nearest neighbours are listed, so longer bonds may be left out. In such a compound of Bi and V, HSE06's gap may be too wide as well as too narrow, and the levels' depths err with it. The edges' error also passes into the formation energies of charged states, and of those with a shallow or localised carrier.", "The remaining notes are on the crystal's structure and ground state.", "Without spin–orbit coupling, a wide gap in r²SCAN of an oxide of Bi is typically within about 10% of the measured edge of absorption."], "on_the_method": {"known_error": "This sort of defect wasn't checked systematically, but donors' levels deeper than 0.1 eV were 0.4 eV from measured ones on average, and anion vacancies' 0.6 eV; formation energies were 0.5 eV off for Schottky and Frenkel pairs, nearly all in halides, and a like calculation of neutral oxygen vacancies was 0.8 eV off."}}, "run_times": {"this_property": ["Our DFT code, r²SCAN single point (20 atoms, 36 k-points): 10 s on 4 vCPUs (Intel Xeon Platinum 8488C).", "Our DFT code, HSE06 single point with band energies (20 atoms, 30 k-points, bands at 5 k-points): 3.4 min on 16 vCPUs (Intel Xeon).", "Our DFT code, r²SCAN single point with band energies (20 atoms, 80 k-points, bands at 4 k-points): 7 s on 16 vCPUs (Intel Xeon).", "Our DFT code, r²SCAN DFPT Γ-point phonons, permittivity and Born charges with their ground state (20 atoms, 36 k-points, further k-points of its own for the field's response): 37 s on 16 vCPUs (AMD EPYC).", "pydefect, finite-size charge corrections, 25 runs: 2 to 4 s each on 4 vCPUs (Intel Xeon), summing to 59 s.", "Its runs, timed or not, include those on the perfect crystal, and any on an element, but not those behind its hull of competing phases."]}}